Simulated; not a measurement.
{"formula": "MgSiF6", "space_group": "R-3", "property": "Bader charges", "method": {"name": "r²SCAN, with Bader's analysis of the density", "program": "our DFT code", "known_error": "In our tests on over 100 crystals, our DFT code's and VASP's mean charges of an element differed by 0.01 e in the median, and by about 0.3 e at most, in perchlorates, where our DFT code's match a calculation with all the electrons."}, "notes": ["A Bader charge is not an oxidation state: in a salt it's usually smaller, and in an alloy it also counts how the atoms share the space.", "Our own script averages the atoms' charges, and gives any maximum of the density on a bond between two like atoms of a non-metal or metalloid to those atoms.", "The remaining notes are on the crystal's structure and ground state.", "The gap of a halide in r²SCAN is typically 25 to 35% too narrow, by our tests."], "values": {"mean_charges_e": {"Mg": 1.82, "Si": 3.43, "F": -0.87}, "mean_basin_volumes_Å3": {"Mg": 4.5, "Si": 2.3, "F": 13.8}}, "structure": {"cell": {"a": 4.945, "c": 12.714}, "sites": [["Mg", "3a", 0, 0, 0], ["Si", "3b", 0, 0, 0.5], ["F", "18f", 0.0287, 0.4235, 0.2434]], "relaxed_in": "r²SCAN", "starting_structure": "a calculated one, made by putting other elements into a structure from the Materials Project or the Crystallography Open Database and relaxing it with the learned potential PET-OMat"}, "ground_state": {"method": "r²SCAN", "program": "our DFT code", "energy_above_hull_meV_per_atom": 0, "magnetic_order": "none"}, "run_times": {"this_property": ["Our DFT code, r²SCAN single point with Bader charges (8 atoms, 432 k-points): 6 s on 4 vCPUs (AMD EPYC)."]}}